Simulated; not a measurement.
{"formula": "CeFe2GeO6", "space_group": "C2/m", "property": "magnetic ground state among collinear orders", "method": {"name": "r²SCAN+U (U = 1 eV on Ce and 2.5 eV on Fe)", "program": "dft", "known_error": "On oxides and halides with a U in our tests, it told rightly whether a magnet has a net moment or is an antiferromagnet in 158 of 184, missed measured ordered moments by 0.3 μB on average, and gave an order to 10 of 11 that really have none."}, "notes": ["The moments are spins alone, and a site's is that within a sphere whose radius is about 0.4 of its atom's shortest bond.", "A label such as O1 counts that element's sites, in the structure's order.", "In our tests on oxides, the gap in r²SCAN with a U missed measured ones by 0.5 eV on average, and was about as often too wide as too narrow."], "caution": "Some of these results are doubtful; see the notes after them.", "structure": {"cell": {"a": 9.33, "b": 5.679, "c": 5.223, "beta": 122.71}, "sites": [["Ce", "2a", 0, 0, 0], ["Fe", "4i", 0.2586, 0, 0.7188], ["Ge", "2d", 0, 0.5, 0.5], ["O", "4i", 0.2767, 0, 0.1064], ["O", "8j", 0.0857, 0.2695, 0.361]], "relaxed_in": "r²SCAN+U (U = 1 eV on Ce and 2.5 eV on Fe)", "starting_structure": "a calculated one from the Alexandria database"}, "values": {"magnetic_order": "antiferromagnetic", "kind_of_order_is_decided_in_this_method": true, "net_moment_μB_per_formula_unit": 0.0, "site_moments_μB": {"Fe": [3.29, -3.29], "O1": [0.04, -0.04]}, "list_of_orders": [{"order": "the ground state's order (spins opposed in all of the Fe–Fe pairs at 3.59 Å, none at 3.82 Å and none at 4.07 Å)", "energy_meV_per_magnetic_atom": -14.0}, {"order": "spins opposed in none of the Fe–Fe pairs at 3.59 Å, none at 3.82 Å and all at 4.07 Å", "energy_meV_per_magnetic_atom": -12.3}, {"order": "spins opposed in all of the Fe–Fe pairs at 3.59 Å, all at 3.82 Å and all at 4.07 Å", "energy_meV_per_magnetic_atom": -11.8}, {"order": "spins opposed in none of the Fe–Fe pairs at 3.59 Å, all at 3.82 Å and none at 4.07 Å", "energy_meV_per_magnetic_atom": -9.7}, {"order": "parallel spins", "energy_meV_per_magnetic_atom": 0}]}, "ground_state": {"method": "r²SCAN+U", "program": "dft", "energy_above_hull_meV_per_atom": 216}, "notes_on_the_results": {"notes": ["By their coarse meshes of k-points, the list's energies can be several meV off.", "Spins are opposed in all of the Fe–Fe pairs at 3.59 Å and in none at 3.82 Å. The spins form alternating (010) layers, 2.8 Å apart.", "This is the lowest state found from 13 collinear starts. The list's distances and energies, per Fe, are from rougher runs with fewer k-points, on the structure relaxed from parallel spins. With the full k-points, and relaxed only where that promised a gain, this state lies 14.1 meV per Fe below parallel spins. Relaxing this order promised next to no gain, so its structure is the one to which the parallel start relaxed. The list leaves out further states, from −9.0 up.", "The electrons with a U may settle in several states, and this is the lowest that a search found in this cell."]}}